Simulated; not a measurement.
{"formula": "SrPt2InGe", "space_group": "P4/nmm", "property": "plasma frequency and Fermi velocity", "method": {"name": "r²SCAN", "program": "The DFT code and BoltzTraP2 26.3.1", "known_error": "In our tests on 28 metals, its plasma frequencies missed the measured ones by 13% in the median and were mostly too high, most of all in the magnets Fe and FeSn, at 1.7 and 2.6 times the measured."}, "notes": ["BoltzTraP2 interpolated the bands from 1560 irreducible k-points. The sums over the Fermi surface are at 300 K, without spin–orbit coupling. The plasma frequency is Drude's, unscreened. All electrons are taken to have one mean free path λ, which isn't calculated. Correlations that make electrons heavier are left out."], "values": {"plasma_frequency_eV": 4.99, "rms_fermi_velocity_1e5_m_per_s": 6.32, "resistivity_times_mean_free_path_1e-16_ohm_m2": 13.0, "lowest_plasma_frequency_eV": 4.4, "highest_plasma_frequency_eV": 5.26, "resistivity_times_mean_free_path_along_best_axis_1e-16_ohm_m2": 11.3, "resistivity_times_mean_free_path_along_worst_axis_1e-16_ohm_m2": 18.8}, "structure": {"origin_choice": 2, "cell": {"a": 4.461, "c": 10.667}, "sites": [["Sr", "2c", 0.25, 0.25, 0.2353], ["Pt", "2a", 0.75, 0.25, 0], ["Pt", "2c", 0.25, 0.25, 0.654], ["In", "2b", 0.75, 0.25, 0.5], ["Ge", "2c", 0.25, 0.25, 0.8852]], "relaxed_in": "r²SCAN", "starting_structure": "a calculated one from the Open Quantum Materials Database"}, "ground_state": {"method": "r²SCAN", "program": "dft", "energy_above_hull_meV_per_atom": 0, "magnetic_order": "none"}, "notes_on_the_results": {"notes": ["The plasma frequency is 5.26 eV in the ab plane and 4.40 along c, with a root mean square of 4.99. On their own k-mesh, these sums have 0.51 states per eV and atom at the Fermi level.", "The resistivity times λ is 11.3 × 10⁻¹⁶ Ω m² in the ab plane and 18.8 along c, with a harmonic mean of 13.0."]}, "run_times": {"this_property": ["r²SCAN single point with band energies (10 atoms, 200 k-points, bands at 50 k-points): 13 s on 4 vCPUs (AMD EPYC).", "r²SCAN single point with band energies, 9 runs (10 atoms, 200 k-points): from 12 s (bands at 105 k-points) to 29 s (bands at 320 k-points) on 16 vCPUs (AMD EPYC), summing to 3.4 min.", "BoltzTraP2, band interpolation and Boltzmann transport, 5 runs (10 atoms, 8 bands): from 4 s (50 irreducible k-points) to 25 s (1,560 irreducible k-points) on 4 vCPUs (AMD EPYC), summing to 54 s.", "Together these used 59 vCPU-minutes."]}}